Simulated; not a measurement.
{"formula": "GaAsO4", "space_group": "C222_1", "property": "Seebeck coefficient against doping and temperature", "of": {"carriers": "holes"}, "method": {"name": "Boltzmann equation at a constant relaxation time, on HSE06's bands with spin–orbit coupling, as our own script fitted them to its levels and r²SCAN's", "program": "The DFT code and BoltzTraP2 26.3.1", "known_error": "In our only tests with gaps over 1 eV in r²SCAN, on three oxides and TiCoSb, whose gaps reach 2.2 eV, it fell short of all 14 measured coefficients, typically by a third."}, "notes": ["BoltzTraP2 interpolated the bands from 104 k-points that symmetry leaves distinct, and misses further points near the edges by about 2 meV.", "Each mass is that of one parabolic band with as many holes and the same conductivity or Seebeck coefficient.", "The values without an axis are for grains of all orientations side by side.", "While one sign of carrier conducts, the coefficient depends on how the relaxation time changes with energy, and not on its length. The second set of values has scattering in proportion to the density of states, which in doped crystals missed measurements by more, nearly always falling short, and sometimes had the wrong sign.", "Doping only moves the Fermi level in the static crystal's bands, which is crude at 10²¹ per cm³. Phonon drag and polarons are left out, and whether the crystal can be so doped or so heated isn't calculated.", "The remaining notes are on the crystal's structure and ground state.", "A real form can lie above another if it is made at high pressure or temperature. DFT can also misrank two forms, as r²SCAN puts rutile above anatase, and hcp Co above bcc.", "The gap in r²SCAN is typically 20 to 30% too narrow, by our tests."], "caution": "Some of these results are doubtful; see the notes after them.", "structure": {"cell": {"a": 7.045, "b": 7.067, "c": 7.144}, "sites": [["Ga", "4a", 0.1755, 0, 0], ["As", "4b", 0, 0.3291, 0.25], ["O", "8c", 0.0215, 0.2025, 0.0515], ["O", "8c", 0.1922, 0.4671, 0.282]], "relaxed_in": "r²SCAN", "starting_structure": "a calculated one from the Materials Project"}, "values": {"net_doping_per_cm3": [1e+18, 1e+19, 1e+20, 1e+21], "seebeck_coefficient_microvolt_per_K": {"300 K": [746, 548, 354, 180], "600 K": [834, 636, 438, 242], "900 K": [872, 674, 476, 278]}, "seebeck_coefficient_with_scattering_by_density_of_states_microvolt_per_K": {"300 K": [620, 422, 229, 70], "600 K": [756, 558, 361, 175], "900 K": [826, 628, 430, 238]}, "seebeck_coefficient_by_axis_microvolt_per_K": {"a": {"300 K": [747, 549, 354, 176], "600 K": [824, 626, 428, 231], "900 K": [860, 662, 463, 265]}, "b": {"300 K": [722, 524, 331, 168], "600 K": [851, 652, 455, 264], "900 K": [903, 705, 507, 311]}, "c": {"300 K": [757, 559, 365, 189], "600 K": [838, 640, 442, 245], "900 K": [871, 673, 474, 276]}}, "conductivity_over_relaxation_time_1e18_per_ohm_m_s": {"300 K": [0.005, 0.05, 0.49, 4.2], "600 K": [0.0028, 0.028, 0.28, 2.6], "900 K": [0.002, 0.02, 0.2, 1.9]}, "conductivity_over_relaxation_time_by_axis_1e18_per_ohm_m_s": {"a": {"300 K": [0.0068, 0.067, 0.66, 5.7], "600 K": [0.0036, 0.036, 0.36, 3.3], "900 K": [0.0024, 0.024, 0.24, 2.3]}, "b": {"300 K": [0.0026, 0.026, 0.25, 1.9], "600 K": [0.0014, 0.014, 0.14, 1.3], "900 K": [0.0011, 0.011, 0.11, 1.1]}, "c": {"300 K": [0.0056, 0.056, 0.55, 4.9], "600 K": [0.0033, 0.033, 0.33, 3.1], "900 K": [0.0024, 0.024, 0.24, 2.3]}}, "fermi_level_below_the_valence_band_top_eV": {"300 K": [-0.15, -0.09, -0.03, 0.04], "600 K": [-0.39, -0.27, -0.15, -0.02], "900 K": [-0.64, -0.46, -0.28, -0.1]}, "conductivity_mass_in_electron_masses": {"300 K": [5.7, 5.7, 5.8, 6.8], "600 K": [10, 10, 10, 11], "900 K": [14, 14, 14, 15]}, "seebeck_mass_in_electron_masses": {"300 K": [7.1, 7.1, 7.3, 8.1], "600 K": [7.0, 7.0, 7.0, 6.9], "900 K": [6.3, 6.3, 6.3, 6.1]}, "highest_power_factor_over_relaxation_time_1e10_W_per_m_K2_s": {"300 K": 13, "600 K": 15, "900 K": 15}, "doping_at_that_power_factor_per_cm3": {"300 K": 1e+21, "600 K": 1e+21, "900 K": 1e+21}, "seebeck_coefficient_at_that_power_factor_microvolt_per_K": {"300 K": 180, "600 K": 242, "900 K": 278}, "gap_of_these_bands_eV": 5.44}, "ground_state": {"method": "r²SCAN", "program": "dft", "energy_above_hull_meV_per_atom": 13, "magnetic_order": "none"}, "notes_on_the_results": {"notes": ["The holes are so heavy that they may hop rather than move in bands, which the calculation assumes.", "The bands are r²SCAN's, corrected by a fit to HSE06's own levels at 42 k-points. Near the edges the fit misses a point that is left out of it by about 4 meV, on average.", "The bands have a gap of 5.44 eV, against a gap of 4.16 eV in r²SCAN with spin–orbit coupling.", "Within 0.3 eV of their top, the valence bands have maxima at Γ (one valley), at the zone-boundary point k = (0, 1, 0.5) (one valley, shared by 2 bands, 0.05 eV lower) and at a point near k = (0.74, 0.12, 0) (2 valleys, 0.26 eV lower). Here k is in the reciprocal axes of the conventional cell. Valleys with a barrier of under 15 meV between them count as one.", "The highest power factor is sought among the dopings of 10¹⁷ to 10²¹ per cm³ that give the coefficient the carriers' own sign, and leave the Fermi level within 0.5 eV of the gap. At 300, 600 and 900 K it is still rising at one of those limits.", "The remaining notes are on the crystal's structure and ground state.", "The crystal lies 13 meV per atom above another structure of this formula, a measured one (COD 1518033) in space group P3_121."]}, "run_times": {"this_property": ["r²SCAN+SOC single point with band energies, 4 runs (12 atoms, 72 k-points): from 15 s (bands at 27 k-points) to 20 s (bands at 51 k-points) on 16 vCPUs (AMD EPYC), summing to 69 s.", "Gaussian-process model of a hybrid's correction to the bands, 3 runs: 1 to 2 s each on 4 vCPUs (AMD EPYC), summing to 5 s.", "HSE06+SOC single point with band energies, 2 runs (12 atoms, 32 k-points, light settings): 1.9 min (bands at 12 k-points) and 2.4 min (bands at 18 k-points) on 16 vCPUs (AMD EPYC).", "BoltzTraP2, band interpolation and Boltzmann transport (12 atoms, 26 bands, 104 irreducible k-points): 7 s on 4 vCPUs (AMD EPYC).", "BoltzTraP2, band interpolation and search for valleys (12 atoms, 26 bands, 104 irreducible k-points): 3 s on 4 vCPUs (AMD EPYC).", "Together these used 88 vCPU-minutes."]}}